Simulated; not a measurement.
{"material": "amorphous Zr₉₂Hf₈ oxide", "nominal_atomic_percent": {"Hf": 2.67, "O": 66.67, "Zr": 30.67}, "how_its_cells_were_made": "The learned potential PET-MAD-S 1.6 cooled 6 melts of about 100 atoms (starting temperature 3500 to 4200 K) at 80 to 280 K/ps, with its pressure corrected to DFT's, to 45% of their starting temperature, and then to 300 K in a few ps. VASP, in r²SCAN+rVV10 without spin, then relaxed each glass's atoms and volume at 0 K. Springs kept the hot anions from pairing. So fast a quench leaves more disorder than a real glass has, and the composition may really crystallise or unmix.", "cell": "Number 2 of 6. One cell's values scatter about the glass's.", "atoms_in_the_cell": {"Hf": 2, "O": 66, "Zr": 31}, "structure": {"method": "A learned potential's quench, last relaxed in r²SCAN+rVV10 by our DFT code.", "cubic_cell_side_angstrom": 10.702, "positions_angstrom": {"Hf": [[6.15, 7.32, 2.94], [7.27, 1.66, 4.98]], "O": [[7.03, 2.64, 6.78], [2.36, 8.62, 2.24], [6.84, 10.39, 0.45], [5.65, 4.0, 0.03], [7.89, 3.5, 9.37], [3.99, 7.3, 3.76], [3.12, 0.17, 8.15], [5.34, 1.81, 1.19], [3.44, 0.28, 2.58], [9.67, 10.47, 3.59], [1.25, 3.45, 1.44], [2.46, 5.57, 7.27], [5.17, 8.4, 1.41], [3.02, 7.71, 10.39], [1.36, 10.6, 0.42], [0.12, 5.22, 8.99], [4.26, 10.16, 10.56], [0.42, 3.06, 7.22], [6.86, 0.67, 3.14], [9.8, 9.44, 0.96], [9.93, 5.08, 1.77], [5.62, 9.59, 8.14], [6.44, 3.44, 4.0], [2.86, 5.05, 10.05], [6.85, 10.59, 6.11], [3.67, 2.66, 7.53], [5.12, 1.71, 5.51], [8.36, 0.7, 8.67], [9.18, 1.15, 6.15], [4.53, 7.25, 6.8], [8.08, 6.77, 10.58], [9.23, 6.09, 4.48], [7.74, 8.49, 2.34], [5.57, 1.74, 9.12], [9.13, 4.37, 6.59], [10.41, 9.26, 6.14], [0.86, 3.11, 4.37], [10.52, 1.96, 9.32], [7.54, 5.92, 2.49], [0.79, 1.15, 2.54], [8.96, 2.46, 3.99], [6.34, 5.16, 6.01], [9.31, 9.01, 8.92], [3.67, 4.52, 4.81], [2.33, 8.28, 8.11], [1.23, 5.72, 4.93], [1.92, 5.83, 1.99], [3.51, 3.09, 2.52], [1.47, 10.23, 4.32], [2.02, 8.06, 5.33], [3.89, 9.86, 5.94], [7.71, 8.23, 6.81], [8.84, 1.18, 0.68], [10.69, 6.97, 0.15], [5.46, 7.03, 9.62], [5.38, 9.4, 3.82], [4.95, 5.71, 2.05], [7.97, 6.02, 8.21], [2.59, 2.18, 10.06], [7.51, 3.32, 1.57], [0.8, 10.42, 8.56], [1.36, 0.97, 6.3], [10.16, 6.8, 6.94], [5.06, 4.82, 8.3], [10.55, 7.94, 3.0], [6.64, 7.33, 4.84]], "Zr": [[6.76, 5.4, 9.64], [5.82, 8.75, 6.0], [9.59, 6.98, 9.06], [1.55, 1.73, 8.22], [9.92, 0.09, 9.97], [5.81, 9.02, 10.05], [3.43, 7.04, 1.54], [8.37, 10.46, 2.13], [5.13, 3.67, 6.13], [8.7, 9.97, 7.11], [1.78, 9.72, 6.65], [7.08, 2.04, 10.61], [4.19, 3.33, 9.45], [5.47, 3.69, 2.22], [4.95, 0.78, 7.37], [8.96, 2.7, 7.75], [2.51, 9.61, 9.71], [5.29, 10.59, 1.98], [3.24, 6.39, 5.5], [8.6, 4.19, 3.0], [0.1, 1.27, 4.62], [0.9, 5.07, 0.26], [2.02, 4.25, 3.37], [9.18, 7.08, 1.67], [0.69, 9.79, 2.31], [7.98, 6.16, 6.14], [3.31, 9.36, 3.99], [3.58, 6.57, 8.67], [2.31, 1.72, 1.38], [0.46, 4.97, 6.87], [10.7, 7.5, 4.94]]}}, "density": {"method": "The volume that VASP's r²SCAN+rVV10 gave after the learned potential's quench.", "known_error": "It was 4% from the measured density (root mean square) in 45 oxide glasses and dense films.", "g_per_cm3": 5.74}, "thermal_conductivity": {"method": "Calculated by the harmonic theory of Allen and Feldman, in r²SCAN+rVV10 without spin, by our plane-wave PAW DFT code. That relaxed the cell's atoms again at its volume, to 0.003 eV/Å, and found its force constants by perturbation theory, at 500 eV and Γ. They were interpolated to 4×4×4 wavevectors, with the long-ranged forces of the Born charges. A mode's diffusivity sums its couplings to the others by the heat flux, and we gave that sum's delta function a Gaussian's standard deviation of 1.1 meV, which is four spacings of the lower half of the modes. The modes have Bose–Einstein statistics, and the structure is frozen at every temperature. Anharmonicity, the long free paths of sound waves, any electrons' heat and a film's interfaces are left out.", "known_error": "It usually reads low, and it failed its check on films. For about 55 bulk oxide glasses at room temperature, it gave a median 0.8 of the measured value, and 0.65 to 1.1 for eight in ten. About a quarter of those were measured as diffusivities, which we multiplied by our own heat capacities. For 19 oxide and nitride films the median was 0.8 too, but that range was 0.5 to 1.6, and it predicted the changes between one laboratory's films no better than assuming none. In–Zn and In–Ga–Zn oxides read 0.45 to 0.75, and no oxide of Hf or Zr could be checked. Other temperatures are nearly unchecked, and the cold values can be much lower still, as Si₃N₄'s was at 100 K.", "at_300_k_w_per_m_k": 1.07, "along_x_y_and_z_at_300_k_w_per_m_k": [1.0, 1.15, 1.06], "by_temperature_w_per_m_k": {"100 K": 0.509, "150 K": 0.733, "200 K": 0.889, "250 K": 0.995, "300 K": 1.07, "400 K": 1.15, "500 K": 1.2, "600 K": 1.23}}, "dielectric_response": {"method": "Perturbation theory in r²SCAN+rVV10 by our DFT code, on a shifted 2×2×2 mesh, with the ions' part from the harmonic modes at Γ. One soft mode can dominate that part in a cell.", "known_error": "These weren't themselves checked against measurements. In 356 oxide cells both constants were a median 2% above those of a method in VASP, whose static constant erred by about 25% against measured oxides. That one was 1.6 to 1.8 times too high for five of nine films with much La or Zr, and only 0.4 to 0.6 of the four highest measured constants, those of Nb₂O₅, SrTa₂O₆, LaLuO₃ and a bismuth borate.", "electronic_dielectric_constant": 4.76, "static_dielectric_constant": 24.9, "mean_born_charges_e": {"Hf": 5.08, "O": -2.6, "Zr": 5.21}}, "notes_on_the_results": {"remarks": ["2 of the 6 melts showed Bragg peaks at first, and ended amorphous only when cooled again, faster."]}, "run_times": ["r²SCAN+rVV10 relaxation, perturbation theory with a field and Allen–Feldman sums in our DFT code (99 atoms): 548 s on 16 vCPUs (AMD EPYC)."]}